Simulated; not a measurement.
{"formula": "Pd3B", "space_group": "Pnma", "property": "plasma frequency and Fermi velocity", "method": {"name": "r²SCAN", "program": "The DFT code and BoltzTraP2 26.3.1", "known_error": "In our tests on 28 metals, its plasma frequencies missed the measured ones by 13% in the median and were mostly too high, most of all in the magnets Fe and FeSn, at 1.7 and 2.6 times the measured."}, "notes": ["BoltzTraP2 interpolated the bands from 450 irreducible k-points. The sums over the Fermi surface are at 300 K, without spin–orbit coupling. The plasma frequency is Drude's, unscreened. All electrons are taken to have one mean free path λ, which isn't calculated. Correlations that make electrons heavier are left out."], "values": {"plasma_frequency_eV": 4.42, "rms_fermi_velocity_1e5_m_per_s": 5.21, "resistivity_times_mean_free_path_1e-16_ohm_m2": 13.8, "lowest_plasma_frequency_eV": 3.6, "highest_plasma_frequency_eV": 4.85, "resistivity_times_mean_free_path_along_best_axis_1e-16_ohm_m2": 12.0, "resistivity_times_mean_free_path_along_worst_axis_1e-16_ohm_m2": 19.4}, "structure": {"cell": {"a": 5.482, "b": 7.63, "c": 4.862}, "sites": [["Pd", "4c", 0.0387, 0.25, 0.1588], ["Pd", "8d", 0.1791, 0.0718, 0.6763], ["B", "4c", 0.3886, 0.25, 0.9348]], "relaxed_in": "r²SCAN", "starting_structure": "a measured one from the Crystallography Open Database"}, "ground_state": {"method": "r²SCAN", "program": "dft", "energy_above_hull_meV_per_atom": 0, "magnetic_order": "none"}, "notes_on_the_results": {"notes": ["The plasma frequency is 4.85 eV along c, 4.70 along b and 3.60 along a, with a root mean square of 4.42.", "The resistivity times λ is 12.0 × 10⁻¹⁶ Ω m² along c, 12.1 along b and 19.4 along a, with a harmonic mean of 13.8."]}, "run_times": {"this_property": ["r²SCAN single point with band energies, 5 runs (16 atoms, 240 k-points): from 20 s (bands at 72 k-points) to 55 s (bands at 450 k-points) on 16 vCPUs (AMD EPYC), summing to 2.9 min.", "BoltzTraP2, band interpolation and Boltzmann transport, 3 runs (16 atoms, 8 bands): from 5 s (192 irreducible k-points) to 7 s (450 irreducible k-points) on 4 vCPUs (AMD EPYC), summing to 18 s.", "Together these used 48 vCPU-minutes."]}}